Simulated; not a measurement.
{"formula": "MnNi4Al3", "space_group": "R-3m", "property": "altermagnetism and spin splitting", "method": {"name": "r²SCAN", "program": "dft", "known_error": "Its classing of a given order agreed with a second analysis for all 137 antiferromagnets in our tests, so it is as sure as the calculated order and structure."}, "notes": ["The remaining notes are on the crystal's structure and ground state.", "r²SCAN can give a metal moments that are too large, or that the real one lacks, and can choose the wrong order."], "caution": "The crystal's structure or ground state is in some doubt; see the notes after the results.", "values": {"is_altermagnet": false, "largest_spin_moment_within_a_sphere_μB": 3.63}, "structure": {"cell": {"a": 4.056, "c": 19.971}, "sites": [["Mn", "3a", 0, 0, 0], ["Ni", "6c", 0, 0, 0.1266], ["Ni", "6c", 0, 0, 0.3759], ["Al", "3b", 0, 0, 0.5], ["Al", "6c", 0, 0, 0.251]], "relaxed_in": "r²SCAN", "starting_structure": "a calculated one from the Alexandria database"}, "ground_state": {"method": "r²SCAN", "program": "dft", "energy_above_hull_meV_per_atom": 10, "magnetic_order": "antiferromagnetic", "kind_of_order_is_decided_in_this_method": false}, "notes_on_the_results": {"notes": ["In the calculated order, spins are parallel out to 7.02 Å, and opposed in all of the Mn–Mn pairs at 7.06 Å and in none at 8.11 Å. The real crystal's pattern can be another.", "It isn't an altermagnet, since a translation takes one spin's atoms to the other's, which makes the two spins' bands the same at every k-point. None of the orders that were searched is one.", "The remaining notes are on the crystal's structure and ground state.", "The magnetic order is undecided, since the lowest states are too close to rank with confidence."]}}